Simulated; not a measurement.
{"formula": "Ag4Te3S8", "space_group": "R-3m", "property": "plasma frequency and Fermi velocity", "method": {"name": "r²SCAN", "program": "The DFT code and BoltzTraP2 26.3.1", "known_error": "In our tests on 28 metals, its plasma frequencies missed the measured ones by 13% in the median and were mostly too high, most of all in the magnets Fe and FeSn, at 1.7 and 2.6 times the measured."}, "notes": ["BoltzTraP2 interpolated the bands from 189 irreducible k-points. The sums over the Fermi surface are at 300 K, without spin–orbit coupling. The plasma frequency is Drude's, unscreened. All electrons are taken to have one mean free path λ, which isn't calculated. Correlations that make electrons heavier are left out.", "The remaining notes are on the crystal's structure and ground state.", "r²SCAN puts Cu's and Ag's filled d levels too high, so such a compound's gap is typically 0.6 to 1.1 eV too narrow, and can close."], "caution": "Some of these results are doubtful; see the notes after them.", "values": {"plasma_frequency_eV": 1.21, "rms_fermi_velocity_1e5_m_per_s": 3.01, "resistivity_times_mean_free_path_1e-16_ohm_m2": 117, "lowest_plasma_frequency_eV": 0.87, "highest_plasma_frequency_eV": 1.35, "resistivity_times_mean_free_path_along_best_axis_1e-16_ohm_m2": 101, "resistivity_times_mean_free_path_along_worst_axis_1e-16_ohm_m2": 168}, "structure": {"cell": {"a": 7.766, "c": 20.049}, "sites": [["Ag", "3a", 0, 0, 0], ["Ag", "3b", 0, 0, 0.5], ["Ag", "6c", 0, 0, 0.3644], ["Te", "9d", 0.5, 0, 0.5], ["S", "6c", 0, 0, 0.2425], ["S", "18h", 0.1569, 0.8431, 0.0881]], "relaxed_in": "r²SCAN", "starting_structure": "a calculated one from the Alexandria database"}, "ground_state": {"method": "r²SCAN", "program": "dft", "energy_above_hull_meV_per_atom": 117, "magnetic_order": "none"}, "notes_on_the_results": {"notes": ["The plasma frequency is 1.35 eV in the ab plane and 0.87 along c, with a root mean square of 1.21. On their own k-mesh, these sums have 0.14 states per eV and atom at the Fermi level.", "The resistivity times λ is 101 × 10⁻¹⁶ Ω m² in the ab plane and 168 along c, with a harmonic mean of 117.", "In this method it has few carriers, whose number rests on a slight overlap of the bands, so these figures are only rough."]}, "run_times": {"this_property": ["r²SCAN single point with band energies, 5 runs (15 atoms, 5×5×5 k-mesh): from 9 s (bands at 32 k-points) to 27 s (bands at 320 k-points) on 16 vCPUs (AMD EPYC), summing to 84 s.", "BoltzTraP2, band interpolation and Boltzmann transport, 3 runs (15 atoms, 4 bands): from 2 s (32 irreducible k-points) to 2 s (189 irreducible k-points) on 4 vCPUs (Intel Xeon), summing to 6 s.", "Together these used 23 vCPU-minutes."]}}